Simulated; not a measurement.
{"formula": "KCo2O4", "space_group": "Pmmn", "property": "magnetic ground state among collinear orders", "method": {"name": "r²SCAN+U (U = 2.3 eV on Co)", "program": "dft", "known_error": "On oxides and halides with a U in our tests, it told rightly whether a magnet has a net moment or is an antiferromagnet in 158 of 184, missed measured ordered moments by 0.3 μB on average, and gave an order to 10 of 11 that really have none. Its competing phases and elements may have used any of our builds. Put on one zero, their energies agreed within 0.13 meV per atom in nine of ten, but about one magnetic run in fifty ended in another state."}, "notes": ["The moments are spins alone, and a site's is that within a sphere whose radius is about 0.4 of its atom's shortest bond.", "A label such as Co1 counts that element's sites, in the structure's order.", "In our tests on oxides, the gap in r²SCAN with a U missed measured ones by 0.5 eV on average, and was about as often too wide as too narrow."], "caution": "Some of these results are doubtful; see the notes after them.", "values": {"magnetic_order": "antiferromagnetic", "kind_of_order_is_decided_in_this_method": true, "net_moment_μB_per_formula_unit": 0.0, "site_moments_μB": {"Co1": [1.05, -1.05]}, "list_of_orders": [{"order": "the ground state's order (spins opposed in all of the Co1–Co1 pairs at 2.83 Å, all at 4.88 Å and all at 6.23 Å)", "energy_meV_per_magnetic_atom": -21}, {"order": "spins opposed in all of the Co1–Co1 pairs at 2.83 Å, all at 4.88 Å and half at 6.23 Å", "energy_meV_per_magnetic_atom": -21}, {"order": "spins opposed in all of the Co1–Co1 pairs at 2.83 Å, all at 4.88 Å and none at 6.23 Å", "energy_meV_per_magnetic_atom": -21}, {"order": "spins opposed in all of the Co1–Co1 pairs at 2.83 Å, none at 4.88 Å and all at 6.23 Å", "energy_meV_per_magnetic_atom": -10.6}, {"order": "parallel spins", "energy_meV_per_magnetic_atom": 0}]}, "structure": {"origin_choice": 2, "cell": {"a": 5.661, "b": 12.454, "c": 4.875}, "sites": [["K", "2a", 0.25, 0.25, 0.1444], ["K", "2b", 0.25, 0.75, 0.467], ["Co", "4c", 0, 0, 0], ["Co", "4e", 0.25, 0.0011, 0.5001], ["O", "4e", 0.25, 0.0776, 0.8357], ["O", "4e", 0.25, 0.5762, 0.1622], ["O", "8g", 0.0011, 0.5779, 0.6713]], "relaxed_in": "r²SCAN+U (U = 2.3 eV on Co)", "starting_structure": "a calculated one from the Materials Project"}, "ground_state": {"method": "r²SCAN+U", "program": "dft", "energy_above_hull_meV_per_atom": 0}, "notes_on_the_results": {"notes": ["By their coarse meshes of k-points, the list's energies can be several meV off.", "Spins are opposed in all of the Co1–Co1 pairs at 2.83 Å.", "This is the lowest state found from 28 collinear starts. The list's distances and energies, per magnetic atom, are from rougher runs with fewer k-points, on the structure relaxed from parallel spins. With the two compared states relaxed and with the full k-points, this state lies 21 meV per magnetic atom below parallel spins. The list leaves out further states, from −10.6 up. The atoms that count as magnetic here are half of the Co.", "The electrons with a U may settle in several states, and this is the lowest that a search found in this cell. A run that starts from free atoms' orbitals, with high parallel spins, ends instead in another insulating state. That lies 34 meV per atom above the lowest state that a search of the orbitals finds, with both on a starting guess that a learned potential had relaxed and DFT hadn't."]}}